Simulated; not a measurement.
{"formula": "Cs2LiAlSb2", "space_group": "Ibam", "property": "spin–orbit splittings at the band edges", "method": {"name": "r²SCAN with spin–orbit coupling", "program": "dft", "known_error": "In our tests on 11 semiconductors with no atom heavier than tellurium, r²SCAN's split-off energies were typically 5% under the measured ones (in Carrier and Wei, arXiv:cond-mat/0403409), while its gaps are usually too narrow, and its spin splittings have had only one test against measurement (Sakano et al., arXiv:1205.3005)."}, "notes": ["The bands, and so the gap, were made self-consistent with spin–orbit coupling, with no atom moved.", "The crystal has an inversion, which with time reversal keeps every level twofold, so no band's spins are split.", "Coordinates of k are in the reciprocal axes of the conventional cell.", "The remaining notes are on the crystal's structure and ground state.", "The gap in r²SCAN+rVV10 is typically 20 to 30% too narrow, by our tests.", "With spin–orbit coupling a gap in r²SCAN+rVV10 is usually too narrow, so it needn't be nearer the real one than the gap without."], "values": {"r²SCAN_gap_without_the_coupling_eV": 1.37, "r²SCAN_gap_with_the_coupling_eV": 1.19, "valence_top_at": "zone-boundary point k = (0, 1, 0)", "conduction_bottom_at": "Γ", "valence_spin_splitting_meV": 0, "valence_spin_splitting_coefficient_α_eV_Å": 0, "conduction_spin_splitting_meV": 0, "conduction_spin_splitting_coefficient_α_eV_Å": 0}, "structure": {"cell": {"a": 6.941, "b": 17.144, "c": 6.878}, "sites": [["Cs", "8j", 0.2301, 0.1743, 0], ["Li", "4a", 0, 0, 0.25], ["Al", "4b", 0.5, 0, 0.25], ["Sb", "8j", 0.2242, 0.4152, 0]], "relaxed_in": "r²SCAN+rVV10", "starting_structure": "a calculated one from the Open Quantum Materials Database"}, "ground_state": {"method": "r²SCAN+rVV10", "program": "dft", "energy_above_hull_meV_per_atom": 0, "magnetic_order": "none"}, "notes_on_the_results": {"notes": ["Without the coupling, neither edge is a threefold level that lies clear of the other bands, so no split-off energy is given."]}, "run_times": {"this_property": ["r²SCAN single point, 2 runs (12 atoms): 9 s (24 k-points) and 20 s (120 k-points) on 4 vCPUs (Intel Xeon).", "r²SCAN single point with band energies (12 atoms, 24 k-points, bands at 45 k-points): 4 s on 16 vCPUs (AMD EPYC).", "r²SCAN single point with band energies (12 atoms, 24 k-points, bands at 8 k-points): 15 s on 4 vCPUs (Intel Xeon).", "r²SCAN+SOC single point with band energies (12 atoms, 24 k-points, with a search for the band edges over many further k-points): 7 s on 16 vCPUs (AMD EPYC).", "Together these used 5.9 vCPU-minutes."]}}